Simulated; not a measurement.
{"material": "amorphous SiO₂/largely crystalline HfO₂ with an oxide layer of 50% Dy and 50% La", "family": "dipole layers between amorphous silica and largely crystalline hafnia", "design": {"dopant": "La", "codopant": "Dy", "share": 50}, "added_cations_1e14_per_cm2": {"Dy": 3.63, "La": 3.63}, "method": "Learned potentials made this structure. NEP89 quenched the two films, and PET-MAD relaxed them, and then, with every mass set to 25 u, melted the middle of the stack at 5000 K, held it at 3200 K for 4.5 ps, cooled it to 1400 K in 9 ps and then to 100 K, and relaxed it. r²SCAN in our DFT code at 500 eV (PAW, Γ point, dipole correction) then relaxed it for up to 12 steps, towards 0.12 eV/Å. Atoms tagged 0 stayed where the potentials put them, and those tagged 2 moved as one body. The undoped stacks' and crystalline oxides' values were calculated beforehand in our DFT code, with the same PAW files. A threshold shift is the vacuum step of a blank, which is the same stack with a layer of HfO₂, less this stack's. The learned potential is poor for open 4f shells, so it melted Y in place of Dy, and only the DFT relaxation tells the two apart. There Dy is trivalent, with its 4f electrons held in the core, so their levels are left out of the gap.", "check_against_measurements": "This method missed its check: for six elements, differences between mean shifts were 0.32 V off, where 0.25 was allowed and predicting no change gives 0.44. That supports a large change's direction, and not its size. The other quantities are unchecked. Measured with Dy alone, in other stacks: about −0.25 V from a 1 nm cap, of which an unknown share reached the interface (Van Elshocht et al., Journal of Vacuum Science and Technology B 27, 209, 2009).", "limits": "There is no silicon channel, gate metal or fixed charge, and the layer was put at the interface by hand. The potentials have no explicit long-range electrostatics. PET-MAD's energies favour large dipoles more than r²SCAN's do, so it probably exaggerates differences between layers. The slab's free faces can set its gap. The melt's height is fixed by an assumed volume for each oxide, which the added thickness mostly repeats.", "note": "This is one small glass. Its step scatters from glass to glass by 0.6 to 1.2 V, depending on the layer, so only the mean of many is a prediction. A state's shares are as our DFT code divides it among the atoms, and another division would give other shares.", "caution": "Some of these results are doubtful; see the notes after them.", "zero_of_the_shifts": "The blank only adds HfO₂ to HfO₂, which should shift nothing, yet its vacuum step lies 0.26 ± 0.05 V from that of the stack with no layer, for an unknown cause. So the zero of these shifts is unsure by about that much, and those from the blank were mostly more negative than the measured ones.", "threshold_shift_of_all_cells_V": {"mean": -0.479, "standard_error": 0.073, "cells": 128, "mean_from_the_stack_with_no_layer": -0.215}, "r2SCAN": {"vacuum_step_hafnia_less_silica_eV": -0.533, "slab_gap_eV": 4.173, "highest_filled_state_shares": {"Si": 0.0, "O": 0.94, "Hf": 0.02, "La": 0.02, "Dy": 0.02}, "lowest_empty_state_shares": {"Si": 0.1, "O": 0.47, "Hf": 0.01, "La": 0.41, "Dy": 0.02}, "threshold_shift_V": -1.869, "largest_force_left_eV_per_angstrom": 0.526, "dopants": {"Dy": {"effective_coordination_number": 5.48, "oxygen_bond_angstrom": 2.279, "share_of_its_oxygens_on_Si": 0.5, "share_of_its_oxygens_on_Hf": 0.44}, "La": {"effective_coordination_number": 4.64, "oxygen_bond_angstrom": 2.361, "share_of_its_oxygens_on_Si": 0.41, "share_of_its_oxygens_on_Hf": 0.59}}, "Si_O_Si_bridges": 42, "oxygens_on_one_Si": 12, "O_O_bonds": 0}, "structure_from_the_learned_potentials": {"cell_angstrom": [10.5, 10.5, 29.0], "elements": "Si O O O O O Si Si Si O O Si O O O O Si O Si O O Si Si O O O Si O O Si O O Si Si O Si O Si O O Si Si Si O O O O O Si O O O O O O O O O Si O O O Si O Si O Si O O O Si O Hf Hf Hf O O O O O O O O O O O O Hf Hf Hf O O Hf Hf Hf O Hf Hf O Hf Hf O O O O O Hf O O O Hf Hf O Hf O O O Hf O Hf O O O O O O O O Hf O O O O O O Hf Hf Hf O Hf O O O O O O La Dy O O O O O O La Dy La O O La O O Dy Dy", "tags": "11100010111010010101100000010100011110001100100101010010101101101001010122221122211221111112112221212121112211112111221221111222221221212221112211111111111111111111", "positions_angstrom": [[9.715, 5.109, 11.123], [9.027, 5.199, 9.659], [4.111, 0.265, 9.271], [1.648, 9.165, 5.418], [3.771, 7.743, 5.04], [7.476, 1.032, 5.681], [2.778, 4.397, 13.42], [8.667, 5.42, 8.094], [6.799, 7.199, 13.79], [2.085, 1.957, 10.898], [6.225, 3.286, 11.896], [5.131, 8.196, 5.827], [0.454, 7.481, 14.476], [7.151, 5.95, 7.974], [3.136, 3.356, 6.983], [6.469, 8.745, 13.288], [9.757, 3.975, 6.072], [8.597, 4.529, 12.204], [4.71, 3.02, 6.955], [2.817, 4.294, 11.77], [1.968, 4.161, 9.266], [0.182, 9.459, 6.034], [2.316, 7.725, 5.736], [6.136, 0.165, 7.703], [9.752, 8.157, 5.696], [8.655, 4.036, 7.26], [6.038, 0.501, 6.143], [2.298, 9.807, 10.96], [9.465, 2.635, 5.266], [1.817, 3.543, 10.768], [4.958, 1.707, 6.017], [1.26, 6.576, 5.317], [10.224, 6.617, 5.882], [3.742, 9.493, 10.207], [1.456, 3.626, 13.946], [6.592, 1.658, 11.913], [9.69, 0.595, 16.484], [5.891, 5.716, 6.985], [1.317, 1.88, 8.285], [0.708, 3.971, 6.789], [5.488, 1.132, 8.954], [6.997, 4.451, 12.751], [0.189, 0.71, 8.444], [9.818, 6.382, 7.453], [0.596, 0.602, 12.637], [0.458, 9.828, 7.61], [9.933, 0.17, 5.318], [6.377, 1.224, 10.309], [9.016, 1.282, 6.034], [2.652, 1.704, 16.549], [6.062, 6.858, 5.811], [0.101, 0.412, 10.019], [9.345, 1.273, 7.655], [4.539, 5.926, 7.877], [3.509, 7.964, 9.616], [2.402, 7.455, 7.346], [8.412, 7.064, 13.969], [9.585, 5.311, 5.143], [1.251, 0.584, 11.189], [0.091, 6.366, 11.536], [4.741, 8.423, 7.398], [8.066, 1.52, 12.55], [9.502, 7.165, 15.174], [5.104, 2.772, 8.5], [5.095, 9.579, 12.833], [5.697, 9.625, 5.32], [1.774, 3.389, 7.854], [0.224, 3.746, 11.192], [5.662, 4.224, 6.385], [6.407, 5.999, 12.706], [3.788, 7.325, 8.153], [5.576, 0.684, 12.834], [4.376, 4.542, 23.52], [7.876, 9.794, 23.538], [6.126, 1.877, 22.424], [7.876, 0.762, 22.146], [5.625, 4.867, 16.967], [7.982, 4.948, 18.341], [6.128, 8.5, 23.908], [4.377, 3.289, 21.935], [7.88, 8.544, 21.953], [6.021, 4.708, 19.895], [4.448, 2.373, 18.383], [6.124, 5.689, 23.953], [6.123, 0.443, 23.96], [6.095, 9.914, 20.022], [6.193, 2.16, 20.284], [2.401, 6.322, 18.149], [4.359, 8.744, 19.778], [6.213, 6.148, 18.483], [9.293, 8.57, 15.97], [4.376, 0.761, 22.138], [9.578, 6.241, 18.556], [0.863, 3.663, 19.824], [4.376, 9.796, 23.535], [0.876, 0.763, 22.139], [0.876, 4.543, 23.526], [7.953, 3.553, 19.884], [4.378, 8.541, 21.952], [6.114, 0.947, 18.57], [7.875, 4.542, 23.524], [2.742, 4.73, 19.653], [2.626, 0.446, 23.956], [7.747, 10.222, 18.133], [2.926, 4.788, 16.771], [2.679, 9.947, 20.081], [2.628, 7.132, 22.433], [9.623, 3.25, 23.899], [9.665, 4.764, 20.109], [4.058, 3.96, 14.306], [4.349, 3.598, 19.941], [0.922, 8.861, 19.853], [9.629, 8.502, 23.909], [7.827, 8.817, 19.807], [7.811, 7.46, 18.292], [1.046, 10.276, 18.245], [7.877, 6.017, 22.14], [9.625, 1.88, 22.428], [6.213, 1.447, 16.485], [9.628, 7.133, 22.434], [2.628, 5.69, 23.953], [2.524, 7.413, 20.143], [9.609, 7.429, 20.27], [6.145, 7.407, 20.29], [9.608, 9.939, 19.896], [2.627, 3.25, 23.891], [0.872, 3.29, 21.942], [9.627, 0.445, 23.96], [2.626, 1.879, 22.422], [7.876, 3.29, 21.938], [0.693, 4.997, 18.127], [9.626, 5.69, 23.954], [0.878, 6.015, 22.139], [0.69, 7.628, 18.194], [0.877, 8.54, 21.952], [9.637, 0.915, 18.466], [0.876, 9.797, 23.534], [6.127, 7.132, 22.432], [6.125, 3.248, 23.893], [2.708, 1.001, 18.55], [2.606, 2.203, 20.262], [9.635, 2.203, 20.296], [4.378, 6.015, 22.135], [2.626, 8.502, 23.906], [2.641, 7.493, 16.481], [0.757, 2.35, 18.3], [7.788, 10.291, 15.703], [4.521, 2.917, 16.179], [3.76, 9.086, 13.576], [4.425, 7.136, 18.364], [7.989, 2.286, 18.318], [9.763, 2.976, 15.233], [4.928, 9.248, 11.242], [4.366, 10.27, 18.24], [1.115, 9.217, 16.132], [1.175, 3.42, 16.266], [7.932, 3.853, 16.248], [2.807, 6.026, 13.642], [6.077, 7.088, 15.208], [1.696, 7.666, 12.572], [7.031, 3.966, 14.261], [9.426, 5.963, 16.266], [9.953, 2.51, 13.161], [4.128, 6.205, 15.466]]}, "structure_after_r2SCAN": {"cell_angstrom": [10.5, 10.5, 29.0], "elements": "Si O O O O O Si Si Si O O Si O O O O Si O Si O O Si Si O O O Si O O Si O O Si Si O Si O Si O O Si Si Si O O O O O Si O O O O O O O O O Si O O O Si O Si O Si O O O Si O Hf Hf Hf O O O O O O O O O O O O Hf Hf Hf O O Hf Hf Hf O Hf Hf O Hf Hf O O O O O Hf O O O Hf Hf O Hf O O O Hf O Hf O O O O O O O O Hf O O O O O O Hf Hf Hf O Hf O O O O O O La Dy O O O O O O La Dy La O O La O O Dy Dy", "tags": "11100010111010010101100000010100011110001100100101010010101101101001010122221122211221111112112221212121112211112111221221111222221221212221112211111111111111111111", "positions_angstrom": [[9.618, 5.07, 11.094], [8.938, 5.108, 9.641], [4.097, 0.337, 9.21], [1.648, 9.165, 5.418], [3.771, 7.743, 5.04], [7.476, 1.032, 5.681], [2.752, 4.875, 13.176], [8.667, 5.42, 8.094], [6.941, 7.203, 13.427], [2.147, 2.132, 10.882], [6.227, 3.25, 11.702], [5.131, 8.196, 5.827], [0.4, 8.138, 14.196], [7.151, 5.95, 7.974], [3.136, 3.356, 6.983], [6.69, 8.72, 12.885], [9.757, 3.975, 6.072], [8.574, 4.422, 12.187], [4.71, 3.02, 6.955], [2.79, 4.646, 11.549], [1.894, 4.265, 9.191], [0.182, 9.459, 6.034], [2.316, 7.725, 5.736], [6.136, 0.165, 7.703], [9.752, 8.157, 5.696], [8.655, 4.036, 7.26], [6.038, 0.501, 6.143], [2.334, 9.98, 10.944], [9.465, 2.635, 5.266], [1.81, 3.705, 10.712], [4.958, 1.707, 6.017], [1.26, 6.576, 5.317], [10.224, 6.617, 5.882], [3.728, 9.573, 10.146], [1.496, 4.013, 13.726], [6.697, 1.67, 11.822], [9.665, 1.354, 15.949], [5.891, 5.716, 6.985], [1.317, 1.88, 8.285], [0.708, 3.971, 6.789], [5.511, 1.148, 8.933], [6.921, 4.41, 12.612], [0.189, 0.71, 8.444], [9.818, 6.382, 7.453], [0.709, 0.802, 12.672], [0.458, 9.828, 7.61], [9.933, 0.17, 5.318], [6.47, 1.165, 10.242], [9.016, 1.282, 6.034], [2.629, 2.563, 16.24], [6.062, 6.858, 5.811], [0.138, 0.488, 10.046], [9.345, 1.273, 7.655], [4.539, 5.926, 7.877], [3.445, 8.043, 9.582], [2.402, 7.455, 7.346], [8.545, 7.084, 13.673], [9.585, 5.311, 5.143], [1.304, 0.778, 11.196], [-0.133, 6.425, 11.395], [4.741, 8.423, 7.398], [8.142, 1.634, 12.547], [9.439, 7.82, 14.846], [5.104, 2.772, 8.5], [5.3, 9.574, 12.7], [5.697, 9.625, 5.32], [1.774, 3.389, 7.854], [0.22, 3.804, 11.163], [5.662, 4.224, 6.385], [6.537, 5.995, 12.373], [3.788, 7.325, 8.153], [5.758, 0.671, 12.783], [4.324, 5.381, 23.156], [7.824, 10.634, 23.174], [6.074, 2.717, 22.059], [7.824, 1.602, 21.782], [5.522, 5.474, 16.928], [7.932, 5.793, 18.064], [6.076, 9.339, 23.543], [4.325, 4.128, 21.571], [7.828, 9.383, 21.588], [6.005, 5.544, 19.696], [4.4, 3.112, 18.067], [6.072, 6.528, 23.588], [6.071, 1.283, 23.595], [6.045, 10.721, 19.663], [6.19, 2.971, 19.902], [2.358, 7.185, 17.782], [4.291, 9.554, 19.414], [6.15, 6.938, 18.251], [8.988, 9.286, 15.304], [4.324, 1.601, 21.774], [9.547, 7.054, 18.292], [0.851, 4.48, 19.477], [4.324, 10.635, 23.171], [0.824, 1.602, 21.774], [0.824, 5.383, 23.161], [7.912, 4.335, 19.516], [4.327, 9.381, 21.587], [6.05, 1.707, 18.216], [7.823, 5.381, 23.159], [2.756, 5.543, 19.243], [2.574, 1.285, 23.592], [7.738, 11.05, 17.773], [2.847, 5.736, 16.322], [2.599, 10.783, 19.723], [2.576, 7.971, 22.068], [9.571, 4.089, 23.534], [9.637, 5.566, 19.795], [4.098, 4.633, 13.968], [4.348, 4.414, 19.562], [0.857, 9.708, 19.488], [9.577, 9.342, 23.544], [7.792, 9.656, 19.439], [7.756, 8.27, 17.975], [0.975, 11.098, 17.834], [7.825, 6.857, 21.776], [9.574, 2.72, 22.063], [6.042, 2.048, 16.167], [9.576, 7.972, 22.069], [2.576, 6.53, 23.589], [2.473, 8.25, 19.769], [9.567, 8.286, 19.94], [6.07, 8.241, 19.947], [9.566, 10.793, 19.505], [2.576, 4.09, 23.526], [0.82, 4.129, 21.577], [9.575, 1.284, 23.596], [2.574, 2.718, 22.057], [7.824, 4.129, 21.574], [0.685, 5.827, 17.842], [9.574, 6.53, 23.589], [0.826, 6.854, 21.775], [0.61, 8.46, 17.844], [0.825, 9.38, 21.587], [9.564, 1.74, 18.035], [0.824, 10.636, 23.17], [6.075, 7.972, 22.067], [6.073, 4.087, 23.528], [2.663, 1.813, 18.194], [2.549, 3.04, 19.901], [9.565, 2.994, 19.902], [4.326, 6.854, 21.77], [2.574, 9.342, 23.541], [2.566, 8.427, 16.147], [0.7, 3.166, 17.948], [7.614, 11.16, 15.207], [4.57, 3.704, 15.873], [4.141, 9.035, 13.646], [4.383, 7.95, 17.993], [7.966, 3.144, 17.852], [9.732, 3.898, 15.063], [4.927, 9.337, 11.142], [4.294, 11.031, 17.904], [0.936, 10.031, 15.743], [1.176, 4.279, 16.045], [7.865, 4.891, 15.918], [2.588, 6.499, 13.324], [6.22, 6.998, 14.83], [1.327, 7.88, 12.173], [6.828, 3.936, 14.12], [9.45, 6.803, 16.094], [10.035, 2.81, 13.297], [3.96, 7.143, 15.009]]}, "notes_on_the_results": {"known_limit": "Where our DFT code holds a lanthanide's 4f shell in the core, it uses pslibrary's PAW files with an added f projector. That projector was set by agreement with VASP, so a repeat in VASP isn't wholly independent. "}, "run_times": ["melt and quench of 2 cells with the learned potential PET-MAD, 64 runs (164 atoms): 2,774 to 5,912 s each on 4 vCPUs (AMD EPYC, Intel Xeon).", "r²SCAN relaxation in our DFT code, 128 runs (164 atoms): 111 to 2,070 s each on 16 vCPUs (AMD EPYC, Intel Xeon).", "HSE06 single point in our DFT code, 4 runs (164 atoms): 469 to 1,177 s each on 16 vCPUs (AMD EPYC, Intel Xeon)."]}